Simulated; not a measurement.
{"formula": "SrCuScS3", "space_group": "C2/m", "property": "relaxed structure and formation energy", "method": {"name": "r²SCAN", "program": "dft", "known_error": "On compounds other than oxides and halides in our tests, it missed measured formation enthalpies by 0.06 eV per atom and volumes by 1.6% on average. Its competing phases and elements may have used any of our builds. Put on one zero, their energies agreed within 0.13 meV per atom in nine of ten, but about one magnetic run in fifty ended in another state."}, "notes": ["A learned potential took the relaxation's first steps, and DFT finished it. No distortion of lower symmetry was looked for, except any that an order of spins or orbitals brings, so the crystal may be unstable against one.", "The hull is built from a list of measured and predicted phases of these elements, in the same method. Most of those were relaxed by a learned potential and then loosely by DFT, which in a few left the potential's cell as it was.", "In our tests the cohesive energies of 22 transition metals missed by 0.4 eV per atom on average, and a compound carries its elements' errors in proportion.", "A label such as S1 counts that element's sites, in the structure's order.", "r²SCAN puts Cu's and Ag's filled d levels too high, so such a compound's gap is typically 0.6 to 1.1 eV too narrow, and can close."], "caution": "Some of these results are doubtful; see the notes after them.", "values": {"formation_energy_eV_per_atom": -1.773, "energy_above_hull_meV_per_atom": 90, "cohesive_energy_eV_per_atom": 4.87, "band_gap_eV": 0.57, "gap_is_direct": false, "least_direct_gap_eV": 0.63, "density_g_per_cm3": 3.97, "volume_Å3_per_atom": 20.39, "magnetic_order": "none", "dimensions_of_bonding": 3, "is_polar": false, "nearest_neighbours_Å": {"Cu–S": 2.31, "Sc–S": 2.58, "Sr–S": 2.89}, "neighbours": {"Sr": "7 S at 2.89 to 3.17 Å", "Cu": "4 S (1 at 2.31, 1 at 2.48 and 2 at 2.49 Å), 1 Cu at 3.20 Å and 2 Sc at 3.20 Å [CuS₄, with angles of 96, 100, 107 and 123°]", "Sc": "6 S (4 at 2.58, 1 at 2.62 and 1 at 2.68 Å) and 2 Cu at 3.20 Å [ScS₆ octahedron, angles 83 to 95°]", "S1": "4 Cu at 2.49 Å and 2 Sc at 2.68 Å", "S2": "2 Cu at 2.48 Å (180° apart) and 4 Sr at 2.89 Å", "S3": "3 Sc (2 at 2.58 and 1 at 2.62 Å) and 2 Sr at 2.96 Å", "S4": "1 Cu at 2.31 Å, 2 Sc at 2.58 Å and 3 Sr (2 at 3.02 and 1 at 3.17 Å)"}, "shortest_distances_of_other_pairs_Å": {"Sr–Cu": 3.55, "Sr–Sr": 3.82, "Sc–Sc": 3.82, "Sr–Sc": 3.91}, "lowest_mixture_of_other_formulas": [{"formula": "CuScS2", "space_group": "P3m1", "share_of_atoms": 0.667, "formation_energy_eV_per_atom": -1.493, "structure_is_from": "the Materials Project"}, {"formula": "SrS", "space_group": "Fm-3m", "share_of_atoms": 0.333, "formation_energy_eV_per_atom": -2.464, "structure_is_from": "the Materials Project"}], "energy_above_that_mixture_meV_per_atom": 44}, "measured": ["Measured on SrScCuS3 (Cmcm): band gap 2.24 eV (powder, diffuse reflectance)."], "structure": {"cell": {"a": 16.734, "b": 3.816, "c": 7.843, "beta": 102.3}, "sites": [["Sr", "4i", 0.1329, 0, 0.5725], ["Cu", "4i", 0.4662, 0, 0.7929], ["Sc", "4i", 0.1637, 0, 0.0808], ["S", "2a", 0, 0, 0], ["S", "2d", 0, 0.5, 0.5], ["S", "4i", 0.3236, 0, 0.1337], ["S", "4i", 0.3258, 0, 0.6938]], "relaxed_in": "r²SCAN", "before_relaxation": {"source": "a calculated one from the Open Quantum Materials Database", "space_group": "C2/m", "cell": {"a": 16.704, "b": 3.814, "c": 7.856, "beta": 102.27}, "sites": [["Sr", "4i", 0.1329, 0, 0.5729], ["Cu", "4i", 0.4656, 0, 0.7942], ["Sc", "4i", 0.1637, 0, 0.0811], ["S", "2a", 0, 0, 0], ["S", "2d", 0, 0.5, 0.5], ["S", "4i", 0.3237, 0, 0.1337], ["S", "4i", 0.3247, 0, 0.6923]]}}, "notes_on_the_results": {"notes": ["With a gap as narrow as this crystal's, r²SCAN can put the wrong valley lowest, as it does in Ge.", "Through its 7 S, Sr shares faces with 2 Sr, edges with 3 Sr, 2 Cu and 4 Sc, and corners with 2 Sr, 3 Cu and 4 Sc. Through its 4 S, Cu shares edges with 2 Sr, 1 Cu and 2 Sc, and corners with 3 Sr, 5 Cu (Cu–S–Cu 100 to 180°) and 2 Sc. Through its 6 S, Sc shares edges with 4 Sr, 2 Cu and 4 Sc, and corners with 4 Sr, 2 Cu and 1 Sc (Sc–S–Sc 180°).", "The formation energy is relative to fcc Sr (ferromagnetic in r²SCAN, unlike the real metal; the moments lower that metal by about 8 meV per Sr atom), fcc Cu, hcp Sc (ferromagnetic in r²SCAN, unlike the real metal; the moments lower that metal by about 40 meV per Sc atom) and orthorhombic S₈.", "The crystal lies 90 meV per atom above another structure of this formula, one from Alexandria in space group Cmcm. That structure has a formation energy of −1.863 eV per atom and 20.1 Å³ per atom, and is listed with 12 atoms in its primitive cell. On its own mesh of k-points, that structure's gap is 1.1 eV in r²SCAN.", "No moments survive from a start with parallel spins.", "The band gap is indirect, from Γ to the zone-boundary point k = (1, 0, 0). The least direct gap lies at the zone-boundary point k = (1, 0, 0). Here k is in the reciprocal axes of the conventional cell."]}, "run_times": {"relaxation_and_ground_state": ["The learned potential PET-MAD, first guess at the structure, which DFT may not use (12 atoms): 14 s on 4 vCPUs (AMD EPYC).", "r²SCAN single point, 3 runs (12 atoms): from 16 s (36 k-points, spin-polarised) to 23 s (160 k-points) on 4 vCPUs (Intel Xeon), summing to 56 s.", "r²SCAN relaxation (12 atoms, 96 k-points, 5 steps): 17 s on 16 vCPUs (Intel Xeon).", "r²SCAN single point with band energies (12 atoms, 96 k-points, bands at 168 k-points): 20 s on 16 vCPUs (Intel Xeon).", "r²SCAN single point with band energies (12 atoms, 96 k-points, bands at 10 k-points): 18 s on 4 vCPUs (Intel Xeon).", "Together these used 16 vCPU-minutes."]}}